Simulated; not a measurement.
{"formula": "RhPt12Zn3", "space_group": "P4/mmm", "property": "magnetic ground state among collinear orders", "method": {"name": "r²SCAN", "program": "dft", "known_error": "On metals with no moment on V to Ni or in an f shell in our tests, it told rightly whether a magnet has a net moment or is an antiferromagnet in 4 of 7, gave moments to 7 of 18 that have no magnetic order, and made weak magnets' moments several times too large. Its competing phases and elements may have used any of our builds. Put on one zero, their energies agreed within 0.13 meV per atom in nine of ten, but about one magnetic run in fifty ended in another state."}, "notes": ["The moments are spins alone, and a site's is that within a sphere whose radius is about 0.4 of its atom's shortest bond.", "A label such as Pt1 counts that element's sites, in the structure's order.", "The values with spin–orbit coupling rest on a further run, with no atom moved and the spins started along c. All the others leave it out.", "The magnetic orders were compared without spin–orbit coupling, which is strong on Rh, and can change which is lowest.", "r²SCAN can give a metal moments that are too large, or that the real one lacks, and can choose the wrong order."], "caution": "Some of these results are doubtful; see the notes after them.", "values": {"magnetic_order": "antiferromagnetic", "kind_of_order_is_decided_in_this_method": false, "net_moment_μB_per_formula_unit": 0.0, "site_moments_μB": {"Rh": [0.87, -0.87], "Pt1": [0.21, -0.21], "Pt3": [0.04, -0.04], "Pt4": [0.19, -0.19]}, "with_spin_orbit": {"sizes_of_spin_moments_μB": {"Rh": 0.85, "Pt": {"from": 0.0, "to": 0.2}}}, "without_it_on_the_same_k_points": {"sizes_of_spin_moments_μB": {"Rh": 0.94, "Pt": {"from": 0.0, "to": 0.24}}}, "list_of_orders": [{"order": "the ground state's order (spins opposed in none of the Rh–Rh pairs at 3.90 Å and all at 15.58 Å)", "energy_meV_per_magnetic_atom": -4.1}, {"order": "parallel spins", "energy_meV_per_magnetic_atom": 0}, {"order": "spins opposed in 1/4 of the Rh–Rh pairs at 3.90 Å and none at 15.58 Å", "energy_meV_per_magnetic_atom": 51}, {"order": "spins opposed in all of the Rh–Rh pairs at 3.90 Å and none at 15.58 Å", "energy_meV_per_magnetic_atom": 59}]}, "structure": {"cell": {"a": 3.9, "c": 15.585}, "sites": [["Rh", "1a", 0, 0, 0], ["Pt", "1c", 0.5, 0.5, 0], ["Pt", "1d", 0.5, 0.5, 0.5], ["Pt", "2h", 0.5, 0.5, 0.2505], ["Pt", "4i", 0, 0.5, 0.126], ["Pt", "4i", 0, 0.5, 0.3754], ["Zn", "1b", 0, 0, 0.5], ["Zn", "2g", 0, 0, 0.2519]], "relaxed_in": "r²SCAN", "starting_structure": "a calculated one from the Alexandria database"}, "ground_state": {"method": "r²SCAN", "program": "dft", "energy_above_hull_meV_per_atom": 0}, "notes_on_the_results": {"notes": ["By their coarse meshes of k-points, the list's energies can be several meV off.", "The magnetic order is undecided, since the lowest states are too close to rank with confidence. One of them has a net moment of 1.7 μB per formula unit, and the values are for another. Spins are parallel out to 14.06 Å, and opposed in 1/3 of the Rh–Rh pairs at 15.59 Å and in half at 16.07 Å. The spins form alternating (001) layers, 15.6 Å apart.", "This is the lowest state found from eight collinear starts. The list's distances and energies, per Rh, are from rougher runs with fewer k-points, on the structure relaxed from parallel spins. With the full k-points, and relaxed only where that promised a gain, this state lies 3.3 meV per Rh below parallel spins. Relaxing this order promised next to no gain, so its structure is the one to which the parallel start relaxed. The list leaves out further states, from +60 up."]}}